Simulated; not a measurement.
{"film": "amorphous In–Ga–Zn oxide (In:Ga:Zn = 1:2:1)", "defect": "one added H", "method": "Plane-wave PAW DFT in VASP 6.6.1, with the potentials In_d, Ga_d_GW, Zn, O and H, at 450 eV, in a periodic amorphous cell of about 72 metal atoms, made self-consistent at the one k-point (¼, ¼, ¼). Each run begins with a rough one in PBEsol, which in a charged cell gives a BRMIX warning, as it starts from neutral atoms. Every run is a single point at a structure that r²SCAN relaxed in our DFT code, in a cell that a learned potential had quenched. A defect's structure is a minimum from a search about one site. It needn't be the lowest there, nor its charge the stable one. The cell has one defect for about 100 O, and a uniform background cancels any charge. Its O are matched to the perfect film's by the least movement, which also names any vacant site, and a distance from the defect is from the nearest of that site and its H. r²SCAN and LAK are meta-GGAs, and HSE06 is a screened hybrid. A quadrupole coupling, as NMR sees it, is C_Q = eQV_zz/h, where V_zz is the largest principal value in size of the electric field gradient at the nucleus, with the atoms at rest and no spin. η is that tensor's asymmetry, from 0 to 1, and near 1 the sign of C_Q means little. Q is 2.85783 for ²H, −25.58 for ¹⁷O, 772 for ¹¹⁵In, 107 for ⁷¹Ga and 122 for ⁶⁷Zn, in mb (Pyykkö, Mol. Phys. 116, 1328, 2018), the last good to 8%. The cores are frozen, so their polarisation is left out. The atoms described are any H, any hydroxyl's O, the nearest metal to any H on metal and, where electrons are trapped, the nearby metal or pair of metals whose spheres gain most s electrons in r²SCAN. Beside an H, those must also match the metals that hold the electrons in our DFT code. If that leaves no O or no metal, the most changed one is added, which is that within 4 Å whose 1s level the defect moves most, up or down. In, Ga and Zn count as bonded to O within 2.65, 2.35 and 2.5 Å, and to H within 2.45, 2.2 and 2.25, and H to O within 1.3.", "film's_making": "The film is modelled by 8 cubic, periodic and stoichiometric cells of 171 atoms, with no surface and no hydrogen of their own. A learned potential cooled each from a melt, at 10 K/ps from 1,900 to 700 K, at no pressure. r²SCAN relaxed the cells to zero pressure, though a cube keeps a shear stress of about 1 GPa, and aged them: it put a vacancy (neutral, and +2) or a proton at each O, or a hydride beside each metal atom, relaxed, undid that and relaxed again, and kept any form that was over 0.04 eV lower with no O–O or metal–metal bond. A wider search can still find lower ones. A sputtered or ALD film isn't made so, and its structure may differ.", "known_errors": "Against PySCF's r²SCAN with all electrons in 11 small molecules, the gradients at In, Ga and Zn were on average 10 to 12% too small with the usual potentials, and 2 to 4% with semicore ones, which free the next s and p shells. With either they were about 4% too small at O, and 3% too large at H. In four cells of amorphous InGaZnO₄, semicore potentials raised In's by 10%, Ga's by 9% and Zn's by 4%. No value here is corrected for that. In five defects' cells with the usual potentials, a cutoff of 600 eV or four k-points moved an element's in r²SCAN by under 1% on average. No larger cell was tried, and no second code has repeated a film.", "lab_check": "Against seven measured couplings of Zn, Ga and O in crystalline oxides and hydroxides, r²SCAN's median miss was 20%, which misses our bar of 15%, LAK's 20% and HSE06's 18%. r²SCAN's were 20 to 26% too small at three Ga, 43% at the one Zn, and up to 17% too large at three O. With semicore potentials, which we tried afterwards, its median miss was 18%. We found none at In or H, or in a film.", "series": "Quadrupole couplings: added H atoms in amorphous In–Ga–Zn oxide (In:Ga:Zn = 1:2:1)", "cell": {"name": "cell 3, site 125", "atoms_with_no_defect": "In18 Ga36 Zn18 O99", "side_Å": 12.83, "film's_density_g/cm³": 5.66}, "charge": "−1", "hydrogen_is": "a hydroxyl", "atoms_within_4_Å_of_the_defect_or_described_below,_by_their_numbers_in_this_cell,_xyz_in_Å": "H 171: 0.00 0.00 0.00; O 149: -0.78 0.14 0.62; O 74: 1.29 0.15 -0.79; Zn 64: -0.14 -0.10 2.44; Ga 28: -2.41 -0.67 0.31; Zn 57: 0.49 0.71 -2.44; Ga 31: 2.04 1.74 -0.15; O 78: 1.18 -1.50 1.91; Zn 70: 2.39 -1.33 0.03; O 140: -0.96 2.14 -1.90; O 154: -2.03 -2.17 -0.87; O 125: 0.80 3.00 0.38; O 96: -1.07 -0.37 -3.07; Ga 40: -0.78 3.29 -0.42; Ga 32: -1.14 -2.10 -2.45; O 79: 2.66 1.52 1.55; O 117: -3.48 0.40 -0.72; O 158: 0.53 -2.92 -2.24; O 119: -2.74 -2.10 1.49; O 144: 0.31 1.52 3.44; In 11: -2.79 0.92 -2.61; Zn 55: 1.33 2.90 2.31; O 90: -2.24 3.23 0.65; Zn 58: 0.60 -3.26 2.20; Ga 47: -2.88 1.50 2.31", "about_this_form": ["A wider search in r²SCAN has since found a lower form at this site and charge.", "In r²SCAN this form's highest filled level lies over the conduction edge or within 0.3 eV of it, so in a larger cell the band may take its electrons.", "Its H is bonded as at charge +1, and metals nearby trap the two further electrons. Except in Ga-rich films with no In, such forms nearly always lie over their site's form at +1 in HSE06, even with the Fermi level at the conduction edge."], "nuclei": [{"nucleus": "²H of atom 171", "is": "a hydroxyl's H", "neighbours_(and_how_many_O_each_metal_has)": "nearest O at 1.008 and 1.52 Å; its O has Ga at 1.85 Å (4 O), Zn at 1.95 Å (4 O)", "C_Q_MHz": {"r²SCAN": 0.173, "LAK": 0.17, "HSE06": 0.173}, "η": {"r²SCAN": 0.1, "LAK": 0.1, "HSE06": 0.1}}, {"nucleus": "¹⁷O of atom 149", "is": "a hydroxyl's O", "neighbours_(and_how_many_O_each_metal_has)": "Ga at 1.85 Å (4 O), Zn at 1.95 Å (4 O); H at 1.008 Å", "from_the_defect_Å": 1.01, "in_the_perfect_film": "Ga at 1.85 Å (5 O), Ga at 1.86 Å (4 O), Zn at 1.96 Å (4 O)", "moved_from_there_Å": 1.36, "in_the_perfect_film_in_r²SCAN": {"C_Q_MHz": 6.13, "η": 0.56}, "C_Q_MHz": {"r²SCAN": 5.42, "LAK": 5.22, "HSE06": 5.52}, "η": {"r²SCAN": 0.6, "LAK": 0.67, "HSE06": 0.6}}, {"nucleus": "⁷¹Ga of atom 47", "is": "a metal with a share of the trapped electrons", "neighbours": "O at 2.02, 2.06 and 2.12 Å; nearest metal Ga at 2.85 Å", "from_the_defect_Å": 3.99, "in_the_perfect_film": "O at 1.85, 1.90, 1.91, 2.06 and 2.09 Å; nearest metal Ga at 2.87 Å", "moved_from_there_Å": 0.36, "s_electrons_gained_in_r²SCAN": 0.29, "in_the_perfect_film_in_r²SCAN": {"C_Q_MHz": 16.1, "η": 0.32}, "C_Q_MHz": {"r²SCAN": -20.4, "LAK": -22.2, "HSE06": -21.6}, "η": {"r²SCAN": 0.7, "LAK": 0.67, "HSE06": 0.65}}], "other_atoms_within_4_Å": {"columns": "the atom (and its neighbours), its distance from the defect in Å, C_Q in MHz in the perfect film in r²SCAN, the same here in r²SCAN, LAK and HSE06, and η here in r²SCAN", "rows": ["O 74 (GaZn2) 1.53 5.15 4.72 4.55 4.88 0.35", "Zn 64 (4 O) 2.45 -15.7 16.9 17.1 16.9 0.75", "Ga 28 (4 O) 2.52 36.3 21.0 20.9 21.5 0.75", "Zn 57 (4 O) 2.58 -24.7 -22.0 -22.3 -23.1 0.96", "Ga 31 (4 O) 2.69 -12.1 -14.7 -14.7 -15.4 0.03", "O 78 (Zn4) 2.70 2.45 -1.65 -1.65 1.70 0.97", "Zn 70 (5 O) 2.73 23.1 15.9 16.4 16.1 0.30", "O 140 (InGa2Zn) 3.02 0.67 -0.43 -0.41 -0.50 0.57", "O 154 (Ga3) 3.09 5.52 5.29 4.94 5.49 0.39", "O 125 (Ga2Zn) 3.13 4.98 4.97 4.62 5.16 0.59", "O 96 (In2GaZn) 3.27 -2.87 2.84 2.68 2.97 0.95", "Ga 40 (4 O) 3.41 19.4 21.5 21.7 22.4 0.59", "Ga 32 (4 O) 3.42 7.0 8.0 8.1 8.4 0.24", "O 79 (Ga2Zn) 3.43 4.84 4.65 4.37 4.82 0.78", "O 117 (InGaZn) 3.58 5.92 5.96 5.60 6.17 0.56", "O 158 (Ga3) 3.72 5.73 5.73 5.38 5.92 0.24", "O 119 (Ga3) 3.76 4.53 4.74 4.37 4.90 0.41", "O 144 (InGaZn2) 3.77 -2.24 -2.24 -2.21 -2.25 0.71", "In 11 (6 O) 3.93 -120 113 111 122 1.00", "Zn 55 (5 O) 3.94 17.6 17.4 17.9 17.6 0.24", "O 90 (Ga2Zn, was Ga3Zn) 3.98 4.15 4.06 3.93 4.24 0.79", "Zn 58 (3 O) 3.98 49.9 50.8 51.7 51.2 0.47"]}, "run_times": ["r²SCAN ground state, with core levels and field gradients, in VASP, 2 runs (171 to 172 atoms): 639 to 829 s each on 16 vCPUs (AMD EPYC, Intel Xeon).", "LAK ground state, with core levels and field gradients, in VASP (172 atoms): 745 s on 16 vCPUs (Intel Xeon).", "HSE06 ground state, with core levels and field gradients, in VASP (172 atoms): 2,900 s on 16 vCPUs (Intel Xeon)."]}